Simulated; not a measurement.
{"formula": "Zn3Mn2Ta4O16", "space_group": "P1", "property": "refractive index and optical absorption", "method": {"name": "r²SCAN+U by independent particles, moved to HSE06's gap, without excitons, local fields, phonons or spin–orbit coupling", "program": "dft", "known_error": "We have no test on magnets, and in our tests on 54 other crystals with direct gaps over 1.2 eV, it missed the refractive index measured below the gap by 3% on average."}, "notes": ["In a magnet one shift for all transitions is crude, and those within an ion's own shell, which colour many such crystals, are missing.", "The onsets share the error of HSE06's gap. In our tests on 44 magnetic insulators of 3d metals, HSE06 missed the measured gap, mostly an edge of absorption, by 0.7 eV on average, and was usually too wide.", "Coordinates of k are in the reciprocal axes of the conventional cell.", "The remaining notes are on the crystal's structure and ground state.", "In our tests on oxides, the gap in r²SCAN with a U missed measured ones by 0.5 eV on average, and was about as often too wide as too narrow.", "r²SCAN+U can choose the wrong magnetic order, or give one to a crystal that really has none."], "values": {"refractive_index_at_long_wavelengths": 2.11, "electronic_permittivity": 4.47, "refractive_index_at_589_nm": 2.18, "refractive_index_at_589_nm_by_polarisation": {"at 34° from b": 2.08, "at 17° from c": 2.2, "at 26° from a": 2.24}, "birefringence_at_long_wavelengths": 0.136, "birefringence_at_589_nm": 0.158, "abbe_number": 23, "onset_of_direct_absorption_at_1_per_μm_eV": 3.24, "onset_above_band_gap_eV": 0.09, "onset_of_direct_absorption_at_10_per_μm_eV": 3.98, "direct_absorption_at_589_nm_per_μm": 0, "efficiency_of_an_ideal_solar_cell_0.5_μm_thick_by_direct_absorption_percent": 2.1}, "structure": {"cell": {"a": 5.135, "b": 5.849, "c": 9.934, "alpha": 75.11, "beta": 89.55, "gamma": 87.63}, "sites": [["Zn", "1a", 0, 0, 0], ["Zn", "1a", 0.0468, 0.4444, 0.1183], ["Zn", "1a", 0.533, 0.1056, 0.1268], ["Mn", "1a", 0.0166, 0.2136, 0.5681], ["Mn", "1a", 0.5069, 0.9152, 0.5715], ["Ta", "1a", 0.0221, 0.8408, 0.3387], ["Ta", "1a", 0.5081, 0.2884, 0.8047], ["Ta", "1a", 0.5277, 0.5176, 0.3281], ["Ta", "1a", 0.9879, 0.6087, 0.8028], ["O", "1a", 0.1046, 0.717, 0.9543], ["O", "1a", 0.184, 0.2836, 0.9191], ["O", "1a", 0.1846, 0.0058, 0.4604], ["O", "1a", 0.2023, 0.5327, 0.4342], ["O", "1a", 0.3193, 0.599, 0.7025], ["O", "1a", 0.3373, 0.8338, 0.2211], ["O", "1a", 0.339, 0.1221, 0.6753], ["O", "1a", 0.3972, 0.3601, 0.2027], ["O", "1a", 0.6274, 0.0283, 0.9502], ["O", "1a", 0.6835, 0.4853, 0.9075], ["O", "1a", 0.6868, 0.7713, 0.4363], ["O", "1a", 0.7097, 0.2631, 0.4541], ["O", "1a", 0.8182, 0.876, 0.6799], ["O", "1a", 0.8415, 0.3635, 0.6955], ["O", "1a", 0.8445, 0.6372, 0.2244], ["O", "1a", 0.9106, 0.1128, 0.1823]], "relaxed_in": "r²SCAN+U (U = 1.7 eV on Mn)", "starting_structure": "a calculated one from the Materials Project"}, "ground_state": {"method": "r²SCAN+U", "program": "dft", "energy_above_hull_meV_per_atom": 53, "magnetic_order": "ferrimagnetic"}, "notes_on_the_results": {"notes": ["Every transition is moved up by 1.41 eV, which makes the least direct gap 3.22 eV, as in HSE06. The band gap in HSE06 is 3.15 eV, and without a phonon or the flip of a spin nothing is absorbed between the two.", "The transition across r²SCAN+U's least direct gap, at the zone-boundary point k = (0, 0, 0.5), is weak: its Kane energy 2|p|²/m is 0.03 eV, as a mean over polarisations. No transition at that point up to 3.0 eV higher has a mean Kane energy of 1 eV.", "Some polarisation reaches 1 per μm at 3.22 eV, and at 3.39 eV all of them do, a spread of 0.17 eV. The first polarisation lies at 27° from a and the last at 13° from c, 75° apart.", "Up to 10 eV, the mean ε₂, smoothed by 0.1 eV, has peaks of 1.2 at 4.2 eV and 6.4 at 7.4 eV.", "Sunlight (AM1.5G) offers 1.2 mA/cm² above the band gap of 3.15 eV, of which a film 500 nm thick on a mirror, with no reflection at its front, absorbs 0.8 by direct transitions. With only the radiative loss of a perfect absorber with that gap, a film's efficiency would be 2.1%.", "The remaining notes are on the crystal's structure and ground state.", "Its opposed Mn moments are equal, as in an antiferromagnet, and it counts as ferrimagnetic only because no symmetry relates their sites."]}, "run_times": {"this_property": ["HSE06 single point with band energies (25 atoms, 32 k-points, bands at 4 k-points, spin-polarised): 2.4 min on 16 vCPUs (AMD EPYC).", "r²SCAN+U single point with independent-particle optics (25 atoms, 160 k-points, 204 bands, k·p interpolation between the k-points, spin-polarised): 3.9 min on 16 vCPUs (AMD EPYC).", "r²SCAN+U single point with independent-particle optics (25 atoms, 160 k-points, 1 k-point for the optics, 64 empty bands, spin-polarised): 2.8 min on 16 vCPUs (AMD EPYC).", "Together these used 2.4 vCPU-hours."]}}